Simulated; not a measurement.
{"formula": "Gd2YPt2CuIn3", "space_group": "Amm2", "property": "magnetic ground state among collinear orders", "method": {"name": "r²SCAN", "program": "dft", "known_error": "On compounds whose moments are Gd's in our tests, it told rightly whether a magnet has a net moment or is an antiferromagnet in 74 of 88, and gave a net moment to 14 of the 68 antiferromagnets. Its competing phases and elements may have used any of our builds. Put on one zero, their energies agreed within 0.13 meV per atom in nine of ten, but about one magnetic run in fifty ended in another state."}, "notes": ["The moments are spins alone, and a site's is that within a sphere whose radius is about 0.4 of its atom's shortest bond.", "The values with spin–orbit coupling rest on a further run, with no atom moved and the spins started along c. All the others leave it out.", "r²SCAN can choose the wrong magnetic order in a metal."], "caution": "Some of these results are doubtful; see the notes after them.", "structure": {"cell": {"a": 3.832, "b": 13.267, "c": 7.639}, "sites": [["Gd", "4d", 0, 0.2072, 0], ["Y", "2a", 0, 0, 0.3796], ["Pt", "4e", 0.5, 0.1664, 0.2928], ["Cu", "2a", 0, 0, 0.7926], ["In", "2b", 0.5, 0, 0.0425], ["In", "4e", 0.5, 0.1242, 0.6681]], "relaxed_in": "r²SCAN", "starting_structure": "a calculated one from the Open Quantum Materials Database"}, "values": {"magnetic_order": "antiferromagnetic", "kind_of_order_is_decided_in_this_method": true, "net_moment_μB_per_formula_unit": 0.0, "site_moments_μB": {"Gd": [7.09, -7.09]}, "with_spin_orbit": {"sizes_of_spin_moments_μB": {"Gd": 7.07}}, "without_it_on_the_same_k_points": {"sizes_of_spin_moments_μB": {"Gd": 7.1}}, "list_of_orders": [{"order": "spins opposed in all of the Gd–Gd pairs at 3.86 Å, half at 3.98 Å and none at 5.47 Å", "energy_meV_per_magnetic_atom": -0.2}, {"order": "parallel spins", "energy_meV_per_magnetic_atom": 0}, {"order": "the ground state's order (spins opposed in all of the Gd–Gd pairs at 3.86 Å, all at 3.98 Å and none at 5.47 Å)", "energy_meV_per_magnetic_atom": 2.6}, {"order": "spins opposed in half of the Gd–Gd pairs at 3.86 Å, 1/4 at 3.98 Å and all at 5.47 Å", "energy_meV_per_magnetic_atom": 2.6}]}, "ground_state": {"method": "r²SCAN", "program": "dft", "energy_above_hull_meV_per_atom": 0}, "notes_on_the_results": {"notes": ["By their coarse meshes of k-points, the list's energies can be several meV off.", "Spins are opposed in all of the Gd–Gd pairs at 3.83 Å and in all at 3.98 Å. The spins form alternating (102) layers, 2.7 Å apart.", "This is the lowest state found from 13 collinear starts. The list's distances and energies, per Gd, are from rougher runs with fewer k-points, on the structure relaxed from parallel spins. With the two compared states relaxed and with the full k-points, this state lies 4.9 meV per Gd below parallel spins. The order that is lowest in the list ends 4.0 meV per Gd above this one. The list leaves out further states, from +3.2 up."]}}